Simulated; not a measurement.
{"formula": "YOF", "space_group": "Pnma", "property": "Seebeck coefficient against doping and temperature", "of": {"carriers": "holes"}, "method": {"name": "Boltzmann equation at a constant relaxation time, on HSE06's bands with spin–orbit coupling, as our own script fitted them to its levels and r²SCAN's", "program": "The DFT code and BoltzTraP2 26.3.1", "known_error": "In our only tests with gaps over 1 eV in r²SCAN, on three oxides and TiCoSb, whose gaps reach 2.2 eV, it fell short of all 14 measured coefficients, typically by a third."}, "notes": ["BoltzTraP2 interpolated the bands from 273 k-points that symmetry leaves distinct, and misses further points near the edges by about 2 meV.", "Each mass is that of one parabolic band with as many holes and the same conductivity or Seebeck coefficient.", "The values without an axis are for grains of all orientations side by side.", "While one sign of carrier conducts, the coefficient depends on how the relaxation time changes with energy, and not on its length. The second set of values has scattering in proportion to the density of states, which in doped crystals missed measurements by more, nearly always falling short, and sometimes had the wrong sign.", "Doping only moves the Fermi level in the static crystal's bands, which is crude at 10²¹ per cm³. Phonon drag and polarons are left out, and whether the crystal can be so doped or so heated isn't calculated.", "The remaining notes are on the crystal's structure and ground state.", "The gap in r²SCAN is typically 20 to 30% too narrow, by our tests."], "caution": "Some of these results are doubtful; see the notes after them.", "structure": {"cell": {"a": 7.617, "b": 3.798, "c": 5.41}, "sites": [["Y", "4c", 0.128, 0.25, 0.2118], ["O", "4c", 0.3605, 0.25, 0.4831], ["F", "4c", 0.3939, 0.25, 0.9834]], "relaxed_in": "r²SCAN", "starting_structure": "a calculated one from the Open Quantum Materials Database"}, "values": {"net_doping_per_cm3": [1e+18, 1e+19, 1e+20, 1e+21], "seebeck_coefficient_microvolt_per_K": {"300 K": [672, 474, 281, 134], "600 K": [804, 605, 409, 226], "900 K": [858, 660, 462, 268]}, "seebeck_coefficient_with_scattering_by_density_of_states_microvolt_per_K": {"300 K": [607, 409, 214, 41], "600 K": [708, 510, 313, 129], "900 K": [776, 578, 381, 190]}, "seebeck_coefficient_by_axis_microvolt_per_K": {"a": {"300 K": [669, 471, 278, 131], "600 K": [799, 600, 404, 221], "900 K": [850, 652, 454, 260]}, "b": {"300 K": [659, 461, 267, 110], "600 K": [774, 576, 379, 196], "900 K": [842, 643, 446, 254]}, "c": {"300 K": [737, 539, 347, 196], "600 K": [867, 669, 471, 278], "900 K": [897, 699, 501, 302]}}, "conductivity_over_relaxation_time_1e18_per_ohm_m_s": {"300 K": [0.01, 0.099, 0.97, 8.0], "600 K": [0.007, 0.07, 0.69, 6.3], "900 K": [0.0053, 0.053, 0.53, 5.0]}, "conductivity_over_relaxation_time_by_axis_1e18_per_ohm_m_s": {"a": {"300 K": [0.017, 0.17, 1.7, 14], "600 K": [0.012, 0.12, 1.2, 11], "900 K": [0.0087, 0.087, 0.87, 8.2]}, "b": {"300 K": [0.0097, 0.096, 0.93, 7.0], "600 K": [0.0056, 0.056, 0.55, 4.7], "900 K": [0.0038, 0.038, 0.38, 3.5]}, "c": {"300 K": [0.0028, 0.028, 0.29, 3.4], "600 K": [0.0035, 0.035, 0.36, 3.7], "900 K": [0.0034, 0.034, 0.34, 3.4]}}, "fermi_level_below_the_valence_band_top_eV": {"300 K": [-0.14, -0.08, -0.02, 0.07], "600 K": [-0.35, -0.23, -0.11, 0.02], "900 K": [-0.59, -0.42, -0.24, -0.05]}, "conductivity_mass_in_electron_masses": {"300 K": [2.8, 2.8, 2.9, 3.5], "600 K": [4.0, 4.0, 4.1, 4.4], "900 K": [5.3, 5.3, 5.3, 5.6]}, "seebeck_mass_in_electron_masses": {"300 K": [4.0, 4.0, 4.1, 5.2], "600 K": [5.5, 5.5, 5.6, 6.0], "900 K": [5.6, 5.6, 5.6, 5.7]}, "highest_power_factor_over_relaxation_time_1e10_W_per_m_K2_s": {"300 K": 14, "600 K": 32, "900 K": 36}, "doping_at_that_power_factor_per_cm3": {"300 K": 1e+21, "600 K": 1e+21, "900 K": 1e+21}, "seebeck_coefficient_at_that_power_factor_microvolt_per_K": {"300 K": 134, "600 K": 226, "900 K": 268}, "gap_of_these_bands_eV": 7.21}, "ground_state": {"method": "r²SCAN", "program": "dft", "energy_above_hull_meV_per_atom": 13, "magnetic_order": "none"}, "notes_on_the_results": {"notes": ["The bands are r²SCAN's, corrected by a fit to HSE06's own levels at 42 k-points. Near the edges the fit misses a point that is left out of it by about 5 meV, on average.", "The bands have a gap of 7.21 eV, against a gap of 6.01 eV in r²SCAN with spin–orbit coupling.", "Within 0.3 eV of their top, the valence bands have maxima at Γ (one valley), at the zone-boundary point k = (0, 0.5, 0.5) (one valley, shared by 2 bands, 0.11 eV lower), at a point near k = (0.5, 0.25, 0) (2 valleys, 0.14 eV lower) and at the zone-boundary point k = (0.5, 0.5, 0) (one valley, shared by 2 bands, 0.26 eV lower). Here k is in the reciprocal axes of the conventional cell. Valleys with a barrier of under 15 meV between them count as one.", "The highest power factor is sought among the dopings of 10¹⁷ to 10²¹ per cm³ that give the coefficient the carriers' own sign, and leave the Fermi level within 0.5 eV of the gap. At 300, 600 and 900 K it is still rising at one of those limits.", "The remaining notes are on the crystal's structure and ground state.", "The crystal lies 13 meV per atom above another structure of this formula, a measured one (COD 2106385) in space group R-3m."]}, "run_times": {"this_property": ["r²SCAN+SOC single point with band energies, 5 runs (12 atoms, 60 k-points): from 7 s (bands at 12 k-points) to 19 s (bands at 114 k-points) on 16 vCPUs (AMD EPYC), summing to 68 s.", "Gaussian-process model of a hybrid's correction to the bands, 3 runs: 2 s each on 4 vCPUs (Intel Xeon), summing to 6 s.", "HSE06+SOC single point with band energies, 2 runs (12 atoms, 45 k-points, light settings): 53 s (bands at 12 k-points) and 62 s (bands at 18 k-points) on 16 vCPUs (AMD EPYC).", "BoltzTraP2, band interpolation and Boltzmann transport (12 atoms, 16 bands, 273 irreducible k-points): 7 s on 4 vCPUs (Intel Xeon).", "BoltzTraP2, band interpolation and search for valleys (12 atoms, 16 bands, 273 irreducible k-points): 3 s on 4 vCPUs (Intel Xeon).", "Together these used 50 vCPU-minutes."]}}